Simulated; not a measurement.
{"formula": "K2CeBr4Cl2", "space_group": "C2/m", "property": "Bader charges", "method": {"name": "r²SCAN+rVV10, with Bader's analysis of the density", "program": "our DFT code", "known_error": "In our tests on over 100 crystals, our DFT code's and VASP's mean charges of an element differed by 0.01 e in the median, and by about 0.3 e at most, in perchlorates, where our DFT code's match a calculation with all the electrons."}, "notes": ["A Bader charge is not an oxidation state: in a salt it's usually smaller, and in an alloy it also counts how the atoms share the space.", "Our own script averages the atoms' charges, and gives any maximum of the density on a bond between two like atoms of a non-metal or metalloid to those atoms.", "The remaining notes are on the crystal's structure and ground state.", "The gap of a halide in r²SCAN+rVV10 is typically 25 to 35% too narrow, by our tests."], "values": {"mean_charges_e": {"K": 0.88, "Ce": 2.08, "Br": -0.63, "Cl": -0.67}, "mean_basin_volumes_Å3": {"K": 23.4, "Ce": 18.0, "Br": 40.0, "Cl": 34.3}}, "structure": {"cell": {"a": 12.717, "b": 7.543, "c": 7.655, "beta": 126.91}, "sites": [["K", "4i", 0.2459, 0, 0.7529], ["Ce", "2a", 0, 0, 0], ["Br", "8j", 0.0462, 0.2565, 0.2987], ["Cl", "4i", 0.2484, 0, 0.1621]], "relaxed_in": "r²SCAN+rVV10", "starting_structure": "a calculated one, made by putting other elements into a structure from the Materials Project or the Crystallography Open Database and relaxing it with the learned potential PET-OMat"}, "ground_state": {"method": "r²SCAN+rVV10", "program": "our DFT code", "energy_above_hull_meV_per_atom": 25, "magnetic_order": "none"}, "run_times": {"this_property": ["Our DFT code, r²SCAN+rVV10 single point with Bader charges (9 atoms, 5×5×5 k-mesh): 63 s on 4 vCPUs (Intel Xeon)."]}}